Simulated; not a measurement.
{"formula": "C10H12N2O3S", "space_group": "P-1", "property": "spin–orbit splittings at the band edges", "method": {"name": "r²SCAN with spin–orbit coupling", "program": "dft", "known_error": "In our tests on 11 semiconductors with no atom heavier than tellurium, r²SCAN's split-off energies were typically 5% under the measured ones (in Carrier and Wei, arXiv:cond-mat/0403409), while its gaps are usually too narrow, and its spin splittings have had only one test against measurement (Sakano et al., arXiv:1205.3005)."}, "notes": ["The bands, and so the gap, were made self-consistent with spin–orbit coupling, with no atom moved.", "The crystal has an inversion, which with time reversal keeps every level twofold, so no band's spins are split.", "Coordinates of k are in the reciprocal axes of the conventional cell.", "The remaining notes are on the crystal's structure and ground state.", "In a crystal of molecules, the gap in r²SCAN+rVV10 was typically 35 to 45% narrower than by G₀W₀ in our tests."], "structure": {"cell": {"a": 6.652, "b": 7.97, "c": 9.947, "alpha": 89.13, "beta": 89.12, "gamma": 85.91}, "sites": [["C", "2i", -0.0089, 0.2467, 0.0149], ["C", "2i", 0.0671, 0.6513, 0.0952], ["C", "2i", 0.0766, 0.4094, 0.8191], ["C", "2i", 0.1086, 0.9043, 0.7907], ["C", "2i", 0.1951, 0.2056, 0.0384], ["C", "2i", 0.2325, 0.904, 0.4418], ["C", "2i", 0.2807, 0.3701, 0.8427], ["C", "2i", 0.3004, 0.546, 0.3984], ["C", "2i", 0.3395, 0.2689, 0.9525], ["C", "2i", 0.4364, 0.6326, 0.3202], ["H", "2i", 0.02, 0.0194, 0.8193], ["H", "2i", 0.0237, 0.8339, 0.7198], ["H", "2i", 0.0335, 0.4899, 0.734], ["H", "2i", 0.0865, 0.8661, 0.4101], ["H", "2i", 0.2256, 0.6161, 0.1087], ["H", "2i", 0.1799, 0.6081, 0.4562], ["H", "2i", 0.2443, 0.1289, 0.124], ["H", "2i", 0.2505, 0.937, 0.7453], ["H", "2i", 0.229, 0.0406, 0.4487], ["H", "2i", 0.2749, 0.8462, 0.5379], ["H", "2i", 0.4182, 0.5746, 0.7486], ["H", "2i", 0.4979, 0.2404, 0.9735], ["O", "2i", 0.1523, 0.3123, 0.4629], ["O", "2i", 0.1618, 0.8033, 0.9059], ["O", "2i", 0.4268, 0.2803, 0.3395], ["N", "2i", 0.2947, 0.3747, 0.4], ["N", "2i", 0.4228, 0.4463, 0.758], ["S", "2i", 0.4254, 0.8514, 0.3184]], "relaxed_in": "r²SCAN+rVV10", "starting_structure": "a measured one from the Crystallography Open Database"}, "values": {"r²SCAN_gap_without_the_coupling_eV": 2.45, "r²SCAN_gap_with_the_coupling_eV": 2.45, "valence_top_at": "Γ", "conduction_bottom_at": "near k = (0.15, 0.46, 0.23)", "valence_spin_splitting_meV": 0, "valence_spin_splitting_coefficient_α_eV_Å": 0, "conduction_spin_splitting_meV": 0, "conduction_spin_splitting_coefficient_α_eV_Å": 0}, "ground_state": {"method": "r²SCAN+rVV10", "program": "dft", "energy_above_hull_meV_per_atom": 331, "magnetic_order": "none"}, "notes_on_the_results": {"notes": ["Without the coupling, neither edge is a threefold level that lies clear of the other bands, so no split-off energy is given.", "The remaining notes are on the crystal's structure and ground state.", "Its volume ends 7% smaller than in the measured structure from which it began. The calculation leaves out thermal and zero-point expansion."]}, "run_times": {"this_property": ["r²SCAN single point, 2 runs (56 atoms): 9 s (24 k-points) and 17 s (72 k-points) on 16 vCPUs (Intel Xeon).", "r²SCAN single point with band energies, 3 runs (56 atoms, 24 k-points): from 17 s (bands at 15 k-points) to 64 s (bands at 107 k-points) on 16 vCPUs (Intel Xeon), summing to 2.1 min.", "r²SCAN+SOC single point with band energies (56 atoms, 24 k-points, with a search for the band edges over many further k-points): 28 s on 16 vCPUs (Intel Xeon).", "Together these used 48 vCPU-minutes."]}}